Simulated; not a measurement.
{"series": "Responses to fields and strains: Fluorite oxides with 1 Ca on cation sites and 1 anion vacancy, in a cell of 32 formula units, as a (001) film at -1% strain", "what_changes": "the host", "about": "These values are gathered from the members' own records, and the series may have further members that aren't given here. A pair of members is compared in the methods that have both. The methods disagree on it if two put it in opposite orders, each by more than any stated margin, and it's otherwise too close to tell if one is within that margin. Signs are counted likewise. A percentage is null where the mean size is within the margin. Agreement between methods doesn't show that they're right.", "quantities": [{"quantity": "the polar phase's static permittivity normal to the film", "methods_and_checks": ["DFT, for one domain at 0 K, from structures that the learned potential PET-MAD proposed. Each functional has its own relaxations. Against measurements, the static permittivity of stress-free cells in r²SCAN+rVV10 had errors of −31 to +145% (8 values) in HfO2 and its alloys and −11 to +27% (6 values) in ZrO2 and its alloys."], "members": [{"member": "Hf0.5Zr0.5O2", "r²SCAN+rVV10": 24.4, "r²SCAN": 24.9, "PBEsol": 25.2, "LDA": 24.2}, {"member": "HfO2", "r²SCAN+rVV10": 21.3, "r²SCAN": 21.8, "PBEsol": 22.2, "LDA": 21.1}, {"member": "ZrO2", "r²SCAN+rVV10": 27.2, "r²SCAN": 27.8, "PBEsol": 28.0, "LDA": 26.9}], "agreement": {"margin": 0.3, "all methods": {"on_each_member's_sign": {"agree": 3, "disagree": 0}, "on_each_pair's_order": {"agree": 3, "disagree": 0}}, "r²SCAN against r²SCAN+rVV10": {"on_each_member's_sign": {"agree": 3, "disagree": 0}, "on_each_pair's_order": {"agree": 3, "disagree": 0}, "mean_difference": 0.533, "mean_absolute_difference_as_percent_of_the_mean_size": 2.2, "mean_absolute_difference_in_changes_between_members_as_percent_of_their_mean_size": 1.7}, "PBEsol against r²SCAN+rVV10": {"on_each_member's_sign": {"agree": 3, "disagree": 0}, "on_each_pair's_order": {"agree": 3, "disagree": 0}, "mean_difference": 0.833, "mean_absolute_difference_as_percent_of_the_mean_size": 3.4, "mean_absolute_difference_in_changes_between_members_as_percent_of_their_mean_size": 1.7}, "LDA against r²SCAN+rVV10": {"on_each_member's_sign": {"agree": 3, "disagree": 0}, "on_each_pair's_order": {"agree": 3, "disagree": 0}, "mean_difference": -0.233, "mean_absolute_difference_as_percent_of_the_mean_size": 1.0, "mean_absolute_difference_in_changes_between_members_as_percent_of_their_mean_size": 1.7}}}, {"quantity": "the polar phase's e33, in C/m²", "methods_and_checks": ["DFT, for one domain at 0 K, from structures that the learned potential PET-MAD proposed. Each functional has its own relaxations. Signs are for an axis along the polarisation, as counted from the fluorite structure. This quantity wasn't checked against measurements in HfO2 or ZrO2."], "members": [{"member": "Hf0.5Zr0.5O2", "r²SCAN+rVV10": -1.1, "r²SCAN": -0.9, "PBEsol": -1.0, "LDA": -1.23}, {"member": "HfO2", "r²SCAN+rVV10": -1.03, "r²SCAN": -0.87, "PBEsol": -0.95, "LDA": -1.11}, {"member": "ZrO2", "r²SCAN+rVV10": -1.19, "r²SCAN": -0.96, "PBEsol": -1.08, "LDA": -1.36}], "agreement": {"margin": 0.015, "all methods": {"on_each_member's_sign": {"agree": 3, "disagree": 0}, "on_each_pair's_order": {"agree": 3, "disagree": 0}}, "r²SCAN against r²SCAN+rVV10": {"on_each_member's_sign": {"agree": 3, "disagree": 0}, "on_each_pair's_order": {"agree": 3, "disagree": 0}, "mean_difference": 0.197, "mean_absolute_difference_as_percent_of_the_mean_size": 17.8, "mean_absolute_difference_in_changes_between_members_as_percent_of_their_mean_size": 43.7}, "PBEsol against r²SCAN+rVV10": {"on_each_member's_sign": {"agree": 3, "disagree": 0}, "on_each_pair's_order": {"agree": 3, "disagree": 0}, "mean_difference": 0.0967, "mean_absolute_difference_as_percent_of_the_mean_size": 8.7, "mean_absolute_difference_in_changes_between_members_as_percent_of_their_mean_size": 18.7}, "LDA against r²SCAN+rVV10": {"on_each_member's_sign": {"agree": 3, "disagree": 0}, "on_each_pair's_order": {"agree": 3, "disagree": 0}, "mean_difference": -0.127, "mean_absolute_difference_as_percent_of_the_mean_size": 11.4, "mean_absolute_difference_in_changes_between_members_as_percent_of_their_mean_size": 56.3}}}, {"quantity": "the polar phase's d33 with its plane clamped, in pm/V", "methods_and_checks": ["DFT, for one domain at 0 K, from structures that the learned potential PET-MAD proposed. Each functional has its own relaxations. Signs are for an axis along the polarisation, as counted from the fluorite structure. This quantity wasn't checked against measurements in HfO2 or ZrO2."], "members": [{"member": "Hf0.5Zr0.5O2", "r²SCAN+rVV10": -2.75, "r²SCAN": -2.24, "PBEsol": -2.6, "LDA": -3.05}, {"member": "HfO2", "r²SCAN+rVV10": -2.49, "r²SCAN": -2.09, "PBEsol": -2.39, "LDA": -2.7}, {"member": "ZrO2", "r²SCAN+rVV10": -3.09, "r²SCAN": -2.46, "PBEsol": -2.89, "LDA": -3.49}], "agreement": {"margin": 0.05, "all methods": {"on_each_member's_sign": {"agree": 3, "disagree": 0}, "on_each_pair's_order": {"agree": 3, "disagree": 0}}, "r²SCAN against r²SCAN+rVV10": {"on_each_member's_sign": {"agree": 3, "disagree": 0}, "on_each_pair's_order": {"agree": 3, "disagree": 0}, "mean_difference": 0.513, "mean_absolute_difference_as_percent_of_the_mean_size": 18.5, "mean_absolute_difference_in_changes_between_members_as_percent_of_their_mean_size": 38.3}, "PBEsol against r²SCAN+rVV10": {"on_each_member's_sign": {"agree": 3, "disagree": 0}, "on_each_pair's_order": {"agree": 3, "disagree": 0}, "mean_difference": 0.15, "mean_absolute_difference_as_percent_of_the_mean_size": 5.4, "mean_absolute_difference_in_changes_between_members_as_percent_of_their_mean_size": 16.7}, "LDA against r²SCAN+rVV10": {"on_each_member's_sign": {"agree": 3, "disagree": 0}, "on_each_pair's_order": {"agree": 3, "disagree": 0}, "mean_difference": -0.303, "mean_absolute_difference_as_percent_of_the_mean_size": 10.9, "mean_absolute_difference_in_changes_between_members_as_percent_of_their_mean_size": 31.7}}}, {"quantity": "the tetragonal phase's static permittivity normal to the film, with its fourfold axis in the film's plane", "methods_and_checks": ["DFT, for one domain at 0 K, from structures that the learned potential PET-MAD proposed. Each functional has its own relaxations. Against measurements, the static permittivity of stress-free cells in r²SCAN+rVV10 had errors of −31 to +145% (8 values) in HfO2 and its alloys and −11 to +27% (6 values) in ZrO2 and its alloys."], "members": [{"member": "Hf0.5Zr0.5O2", "r²SCAN+rVV10": 65.1, "r²SCAN": 79.5, "PBEsol": 71.1, "LDA": 53.8}, {"member": "HfO2", "note": "In r²SCAN the tetragonal cell has distorted with the cell's own period, and only 29% of the Hf and Zr that could have eight bonds keep them. That can halve its permittivity. The other methods are in a less distorted form. The tetragonal phase's ions don't respond linearly to fields of ±1 MV/cm in r²SCAN+rVV10, so its linear values may hold only for much smaller ones.", "r²SCAN+rVV10": 94.7, "r²SCAN": 36.8, "PBEsol": 107.1, "LDA": 70.3}, {"member": "ZrO2", "r²SCAN+rVV10": 56.5, "r²SCAN": 65.3, "PBEsol": 61.4, "LDA": 48.1}], "agreement": {"margin": 0.5, "all methods": {"on_each_member's_sign": {"agree": 3, "disagree": 0}, "on_each_pair's_order": {"agree": 1, "disagree": 2}}, "r²SCAN against r²SCAN+rVV10": {"on_each_member's_sign": {"agree": 3, "disagree": 0}, "on_each_pair's_order": {"agree": 1, "disagree": 2}, "mean_difference": -11.6, "mean_absolute_difference_as_percent_of_the_mean_size": 37.5, "mean_absolute_difference_in_changes_between_members_as_percent_of_their_mean_size": 189.3}, "PBEsol against r²SCAN+rVV10": {"on_each_member's_sign": {"agree": 3, "disagree": 0}, "on_each_pair's_order": {"agree": 3, "disagree": 0}, "mean_difference": 7.77, "mean_absolute_difference_as_percent_of_the_mean_size": 10.8, "mean_absolute_difference_in_changes_between_members_as_percent_of_their_mean_size": 19.6}, "LDA against r²SCAN+rVV10": {"on_each_member's_sign": {"agree": 3, "disagree": 0}, "on_each_pair's_order": {"agree": 3, "disagree": 0}, "mean_difference": -14.7, "mean_absolute_difference_as_percent_of_the_mean_size": 20.4, "mean_absolute_difference_in_changes_between_members_as_percent_of_their_mean_size": 41.9}}}, {"quantity": "the monoclinic phase's static permittivity normal to the film, with its long axis (when stress-free) along the film's normal and its twofold axis in the film's plane", "methods_and_checks": ["DFT, for one domain at 0 K, from structures that the learned potential PET-MAD proposed. Each functional has its own relaxations. Against measurements, the static permittivity of stress-free cells in r²SCAN+rVV10 had errors of −31 to +145% (8 values) in HfO2 and its alloys and −11 to +27% (6 values) in ZrO2 and its alloys."], "members": [{"member": "Hf0.5Zr0.5O2", "r²SCAN+rVV10": 15.3, "r²SCAN": 15.6, "PBEsol": 15.9, "LDA": 15.0}, {"member": "HfO2", "r²SCAN+rVV10": 14.4, "r²SCAN": 14.7, "PBEsol": 15.0, "LDA": 14.3}, {"member": "ZrO2", "r²SCAN+rVV10": 16.1, "r²SCAN": 16.5, "PBEsol": 16.7, "LDA": 15.7}], "agreement": {"margin": 0.2, "all methods": {"on_each_member's_sign": {"agree": 3, "disagree": 0}, "on_each_pair's_order": {"agree": 3, "disagree": 0}}, "r²SCAN against r²SCAN+rVV10": {"on_each_member's_sign": {"agree": 3, "disagree": 0}, "on_each_pair's_order": {"agree": 3, "disagree": 0}, "mean_difference": 0.333, "mean_absolute_difference_as_percent_of_the_mean_size": 2.2, "mean_absolute_difference_in_changes_between_members_as_percent_of_their_mean_size": 5.9}, "PBEsol against r²SCAN+rVV10": {"on_each_member's_sign": {"agree": 3, "disagree": 0}, "on_each_pair's_order": {"agree": 3, "disagree": 0}, "mean_difference": 0.6, "mean_absolute_difference_as_percent_of_the_mean_size": 3.9, "mean_absolute_difference_in_changes_between_members_as_percent_of_their_mean_size": 0.0}, "LDA against r²SCAN+rVV10": {"on_each_member's_sign": {"agree": 3, "disagree": 0}, "on_each_pair's_order": {"agree": 3, "disagree": 0}, "mean_difference": -0.267, "mean_absolute_difference_as_percent_of_the_mean_size": 1.7, "mean_absolute_difference_in_changes_between_members_as_percent_of_their_mean_size": 17.6}}}]}